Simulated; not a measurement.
{"formula": "Cs4La3CeS8", "space_group": "R-3m", "property": "band gap", "method": {"name": "HSE06, without phonons or spin–orbit coupling", "program": "dft", "known_error": "We have no test on such magnets, and in our tests on 44 magnetic insulators of 3d metals HSE06 missed the measured gap by 0.7 eV on average."}, "notes": ["Whether the gap is direct is left open, since the calculated cell is nearly 4 copies of a smaller one, whose bands it folds together.", "The remaining notes are on the crystal's structure and ground state.", "r²SCAN leaves the 4f electron of trivalent Ce at the Fermi level, which can make an insulator a metal. A partly filled 4f shell has several states in r²SCAN, and a calculation can end in one that is up to 0.1 eV per atom above the lowest.", "r²SCAN+rVV10 can choose the wrong magnetic order, or give one to a crystal that really has none."], "caution": "The crystal's structure or ground state is in some doubt; see the notes after the results.", "values": {"band_gap_eV": 2.92, "gap_type": null, "least_direct_gap_eV": null}, "structure": {"cell": {"a": 8.595, "c": 24.093}, "sites": [["Cs", "3a", 0, 0, 0], ["Cs", "9e", 0.5, 0, 0], ["La", "9d", 0.5, 0, 0.5], ["Ce", "3b", 0, 0, 0.5], ["S", "6c", 0, 0, 0.2299], ["S", "18h", 0.1654, 0.8346, 0.5629]], "relaxed_in": "r²SCAN+rVV10", "starting_structure": "a calculated one from the Alexandria database"}, "ground_state": {"method": "r²SCAN+rVV10", "program": "dft", "energy_above_hull_meV_per_atom": 2, "band_gap_eV": 0.75, "magnetic_order": "ferromagnetic", "kind_of_order_is_decided_in_this_method": false}, "notes_on_the_results": {"notes": ["The remaining notes are on the crystal's structure and ground state.", "The magnetic order is undecided, since the lowest states are too close to rank with confidence. The spins lie 8.6 Å or more apart and hardly couple, so they would be paramagnetic at all but the lowest temperatures."]}, "run_times": {"this_property": ["HSE06 single point with band energies (16 atoms, 16 k-points, bands at 2 k-points, spin-polarised): 3.1 min on 16 vCPUs (Intel Xeon)."]}}